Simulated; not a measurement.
{"formula": "Cs2SiSe2S", "space_group": "C2/m", "property": "spin–orbit splittings at the band edges", "method": {"name": "r²SCAN with spin–orbit coupling", "program": "dft", "known_error": "In our tests on 11 semiconductors with no atom heavier than tellurium, r²SCAN's split-off energies were typically 5% under the measured ones (in Carrier and Wei, arXiv:cond-mat/0403409), while its gaps are usually too narrow, and its spin splittings have had only one test against measurement (Sakano et al., arXiv:1205.3005)."}, "notes": ["The bands, and so the gap, were made self-consistent with spin–orbit coupling, with no atom moved.", "The crystal has an inversion, which with time reversal keeps every level twofold, so no band's spins are split.", "Coordinates of k are in the reciprocal axes of the conventional cell.", "The remaining notes are on the crystal's structure and ground state.", "The gap in r²SCAN+rVV10 is typically 20 to 30% too narrow, by our tests."], "values": {"r²SCAN_gap_without_the_coupling_eV": 3.03, "r²SCAN_gap_with_the_coupling_eV": 3.02, "valence_top_at": "Γ", "conduction_bottom_at": "zone-boundary point k = (1, 0, −0.5)", "valence_spin_splitting_meV": 0, "valence_spin_splitting_coefficient_α_eV_Å": 0, "conduction_spin_splitting_meV": 0, "conduction_spin_splitting_coefficient_α_eV_Å": 0}, "structure": {"cell": {"a": 14.061, "b": 7.294, "c": 10.165, "beta": 125.83}, "sites": [["Cs", "4i", 0.0785, 0, 0.35], ["Cs", "4i", 0.2911, 0, 0.1831], ["Si", "4i", 0.3915, 0, 0.8285], ["Se", "4i", 0.214, 0, 0.7749], ["Se", "4i", 0.3958, 0, 0.614], ["S", "4g", 0, 0.2781, 0]], "relaxed_in": "r²SCAN+rVV10", "starting_structure": "a calculated one, made by putting other elements into a structure from the Materials Project or the Crystallography Open Database and relaxing it with the learned potential PET-OMat"}, "ground_state": {"method": "r²SCAN+rVV10", "program": "dft", "energy_above_hull_meV_per_atom": 0, "magnetic_order": "none"}, "notes_on_the_results": {"notes": ["Without the coupling, neither edge is a threefold level that lies clear of the other bands, so no split-off energy is given."]}, "run_times": {"this_property": ["r²SCAN single point, 2 runs (12 atoms): 6 s (30 k-points) and 26 s (100 k-points) on 4 vCPUs (AMD EPYC).", "r²SCAN single point with band energies, 2 runs (12 atoms, 30 k-points): 8 s (bands at 47 k-points) and 11 s (bands at 73 k-points) on 16 vCPUs (AMD EPYC).", "r²SCAN+SOC single point with band energies (12 atoms, 30 k-points, with a search for the band edges over many further k-points): 21 s on 16 vCPUs (AMD EPYC).", "Together these used 13 vCPU-minutes."]}}